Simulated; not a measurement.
{"material": "amorphous SiO₂/largely crystalline HfO₂ with an oxide layer of 50% La and 50% Na", "family": "dipole layers between amorphous silica and largely crystalline hafnia", "design": {"dopant": "Na", "codopant": "La", "share": 50}, "added_cations_1e14_per_cm2": {"La": 3.63, "Na": 3.63}, "method": "Learned potentials made this structure. NEP89 quenched the two films, and PET-MAD relaxed them, and then, with every mass set to 25 u, melted the middle of the stack at 5000 K, held it at 3200 K for 4.5 ps, cooled it to 1400 K in 9 ps and then to 100 K, and relaxed it. r²SCAN at 500 eV (PAW, Γ point, dipole correction) then relaxed it for up to 12 steps, towards 0.12 eV/Å. Atoms tagged 0 stayed where the potentials put them, and those tagged 2 moved as one body. The undoped stacks' and crystalline oxides' values were calculated beforehand in the DFT code, with the same PAW files. A threshold shift is the vacuum step of a blank, which is the same stack with a layer of HfO₂, less this stack's.", "check_against_measurements": "This method missed its check: for six elements, differences between mean shifts were 0.32 V off, where 0.25 was allowed and predicting no change gives 0.44. That supports a large change's direction, and not its size. The other quantities are unchecked. No measured shift was compared for Na.", "limits": "There is no silicon channel, gate metal or fixed charge, and the layer was put at the interface by hand. The potentials have no explicit long-range electrostatics. PET-MAD's energies favour large dipoles more than r²SCAN's do, so it probably exaggerates differences between layers. The slab's free faces can set its gap. The melt's height is fixed by an assumed volume for each oxide, which the added thickness mostly repeats.", "note": "This is one small glass. Its step scatters from glass to glass by 0.6 to 1.2 V, depending on the layer, so only the mean of many is a prediction. A state's shares are as the DFT code divides it among the atoms, and another division would give other shares.", "zero_of_the_shifts": "The blank only adds HfO₂ to HfO₂, which should shift nothing, yet its vacuum step lies 0.26 ± 0.05 V from that of the stack with no layer, for an unknown cause. So the zero of these shifts is unsure by about that much, and those from the blank were mostly more negative than the measured ones.", "threshold_shift_of_all_cells_V": {"mean": -1.167, "standard_error": 0.083, "cells": 125, "mean_from_the_stack_with_no_layer": -0.897}, "r2SCAN": {"vacuum_step_hafnia_less_silica_eV": -0.898, "slab_gap_eV": 4.226, "highest_filled_state_shares": {"O": 0.94, "Si": 0.02, "Hf": 0.02, "Na": 0.01, "La": 0.01}, "lowest_empty_state_shares": {"O": 0.48, "Si": 0.02, "Hf": 0.08, "Na": 0.07, "La": 0.35}, "threshold_shift_V": -0.72, "largest_force_left_eV_per_angstrom": 0.301, "dopants": {"La": {"effective_coordination_number": 4.55, "oxygen_bond_angstrom": 2.375, "share_of_its_oxygens_on_Si": 0.5, "share_of_its_oxygens_on_Hf": 0.64}, "Na": {"effective_coordination_number": 4.46, "oxygen_bond_angstrom": 2.385, "share_of_its_oxygens_on_Si": 0.58, "share_of_its_oxygens_on_Hf": 0.53}}, "Si_O_Si_bridges": 43, "oxygens_on_one_Si": 11, "O_O_bonds": 0}, "structure_from_the_learned_potentials": {"cell_angstrom": [10.5, 10.5, 29.0], "elements": "O O O O Si O Si O O O O O Si O O Si Si Si O Si Si O O O Si O Si O O Si O O O Si O O O O O Si Si O O Si O O O O O Si Si O O O O O O Si Si O Si O O O Si Si O O Si O O Si O O Hf Hf O O O O O O O O O Hf Hf O Hf O Hf Hf Hf Hf O O Hf O Hf O O O O O O O O Hf Hf O Hf Hf Hf O O O Hf O O O O O O Hf O Hf O O O O O O Hf Hf O O O Hf O O O O Hf Hf Na O O O O La O Na La Na O O La O La Na", "tags": "1011000011011110101110010000111011011111000100010111010000001110010100101121121211222112121112222122121112122222112222212112111112122121111222121111111111111111", "positions_angstrom": [[4.137, 8.734, 9.723], [8.443, 6.073, 7.824], [3.29, 5.071, 15.9], [6.34, 2.103, 13.905], [9.724, 2.888, 8.306], [2.887, 0.908, 8.01], [4.263, 3.494, 6.978], [10.034, 6.24, 5.814], [10.113, 5.425, 12.45], [0.342, 2.286, 11.713], [4.219, 4.968, 6.311], [9.287, 6.428, 10.37], [3.591, 1.737, 9.199], [3.213, 6.392, 10.791], [3.166, 5.513, 13.357], [7.697, 0.242, 5.835], [1.994, 2.407, 11.785], [8.454, 5.959, 6.191], [8.14, 2.364, 11.83], [3.548, 5.131, 11.845], [2.218, 5.155, 14.688], [3.634, 6.554, 8.173], [2.22, 6.694, 6.008], [9.355, 0.113, 11.169], [1.938, 1.7, 6.924], [7.77, 4.581, 5.601], [6.352, 8.117, 6.095], [4.83, 7.526, 5.951], [7.382, 4.685, 9.829], [7.886, 2.172, 13.457], [5.112, 4.733, 11.563], [3.028, 2.708, 6.222], [8.915, 8.817, 8.93], [8.753, 5.417, 9.263], [8.655, 2.882, 7.118], [9.254, 1.96, 9.505], [4.841, 10.02, 11.844], [5.665, 6.623, 9.901], [2.573, 1.648, 10.453], [9.409, 1.712, 11.086], [7.491, 9.409, 8.478], [9.236, 10.458, 5.392], [0.541, 7.594, 7.909], [10.297, 9.394, 11.644], [6.641, 9.567, 5.363], [3.904, 3.24, 8.57], [10.012, 4.357, 8.94], [6.696, 9.661, 9.858], [6.643, 8.289, 7.678], [4.162, 7.098, 9.613], [6.389, 5.51, 10.849], [0.819, 9.831, 12.77], [7.672, 0.173, 7.469], [0.674, 8.996, 10.235], [0.144, 10.117, 7.677], [0.609, 8.67, 5.508], [5.844, 3.1, 6.807], [0.024, 8.908, 8.757], [0.727, 7.261, 6.309], [7.322, 1.73, 5.283], [8.95, 6.548, 12.149], [2.477, 3.956, 11.457], [10.378, 9.486, 15.566], [1.306, 0.767, 5.752], [0.179, 10.134, 6.046], [5.178, 9.938, 10.289], [0.671, 2.4, 7.724], [7.314, 6.199, 11.953], [3.73, 6.478, 6.575], [7.495, 7.1, 5.549], [4.891, 0.885, 9.588], [7.357, 3.101, 6.19], [6.089, 9.475, 14.773], [5.5, 1.976, 19.938], [7.484, 7.169, 23.289], [1.317, 3.413, 19.645], [8.985, 5.237, 16.341], [8.632, 1.92, 23.717], [7.575, 8.701, 16.836], [8.958, 3.671, 21.904], [5.009, 8.934, 20.105], [3.587, 9.335, 15.736], [3.382, 5.416, 23.714], [0.984, 3.667, 21.711], [0.945, 8.919, 23.669], [8.912, 9.13, 18.25], [9.371, 1.902, 18.112], [8.634, 8.918, 23.717], [6.302, 3.88, 19.461], [6.233, 3.672, 21.704], [5.4, 8.98, 16.58], [1.17, 0.071, 19.638], [0.988, 7.304, 19.538], [7.485, 3.67, 23.29], [3.388, 8.923, 23.713], [6.192, 8.921, 23.658], [4.824, 8.922, 22.183], [7.515, 5.772, 19.239], [10.076, 8.92, 22.195], [3.387, 1.92, 23.713], [9.414, 1.87, 16.219], [3.704, 3.67, 21.896], [8.695, 6.674, 13.912], [9.987, 7.298, 18.116], [2.294, 1.648, 19.37], [3.708, 7.17, 21.904], [0.109, 3.627, 18.079], [4.824, 1.922, 22.183], [7.487, 0.168, 23.29], [0.943, 1.921, 23.671], [10.075, 1.921, 22.196], [2.237, 3.668, 23.294], [6.211, 0.058, 19.553], [10.226, 8.934, 20.112], [8.957, 7.173, 21.898], [6.187, 5.42, 23.661], [2.237, 7.17, 23.294], [6.234, 7.168, 21.702], [0.986, 7.172, 21.71], [5.016, 5.493, 20.014], [3.707, 0.172, 21.897], [2.943, 4.126, 18.898], [10.304, 1.874, 20.089], [2.242, 0.169, 23.295], [5.299, 0.028, 17.762], [6.102, 7.237, 19.571], [7.475, 8.729, 19.576], [10.455, 0.069, 18.048], [7.953, 0.528, 18.66], [0.94, 5.424, 23.662], [2.175, 6.56, 18.099], [8.63, 5.422, 23.713], [4.821, 5.419, 22.185], [3.846, 5.432, 17.768], [6.191, 1.922, 23.657], [5.107, 7.206, 17.72], [0.063, 5.406, 20.0], [9.237, 5.224, 18.259], [8.661, 3.44, 14.134], [8.96, 0.17, 21.904], [0.986, 0.169, 21.714], [6.235, 0.169, 21.704], [9.831, 5.066, 14.486], [10.071, 5.423, 22.189], [7.19, 3.594, 16.035], [2.078, 8.957, 18.978], [1.13, 6.357, 14.958], [8.037, 3.411, 18.548], [5.398, 4.017, 17.728], [8.382, 8.914, 14.549], [1.169, 3.912, 14.504], [4.034, 2.058, 18.109], [0.296, 1.198, 14.591], [2.589, 9.608, 11.412], [8.674, 0.772, 13.791], [2.576, 1.726, 13.105], [4.687, 0.531, 13.857], [9.296, 8.207, 12.103], [1.621, 8.274, 16.325], [0.873, 5.429, 10.563]]}, "structure_after_r2SCAN": {"cell_angstrom": [10.5, 10.5, 29.0], "elements": "O O O O Si O Si O O O O O Si O O Si Si Si O Si Si O O O Si O Si O O Si O O O Si O O O O O Si Si O O Si O O O O O Si Si O O O O O O Si Si O Si O O O Si Si O O Si O O Si O O Hf Hf O O O O O O O O O Hf Hf O Hf O Hf Hf Hf Hf O O Hf O Hf O O O O O O O O Hf Hf O Hf Hf Hf O O O Hf O O O O O O Hf O Hf O O O O O O Hf Hf O O O Hf O O O O Hf Hf Na O O O O La O Na La Na O O La O La Na", "tags": "1011000011011110101110010000111011011111000100010111010000001110010100101121121211222112121112222122121112122222112222212112111112122121111222121111111111111111", "positions_angstrom": [[4.191, 8.753, 9.661], [8.443, 6.073, 7.824], [3.648, 5.494, 15.892], [6.593, 2.315, 14.006], [9.724, 2.888, 8.306], [2.887, 0.908, 8.01], [4.263, 3.494, 6.978], [10.034, 6.24, 5.814], [10.35, 5.684, 12.414], [0.453, 2.433, 11.714], [4.219, 4.968, 6.311], [9.343, 6.453, 10.33], [3.61, 1.738, 9.186], [3.312, 6.47, 10.783], [3.448, 5.675, 13.329], [7.697, 0.242, 5.835], [2.097, 2.505, 11.776], [8.454, 5.959, 6.191], [8.281, 2.516, 11.879], [3.675, 5.209, 11.819], [2.543, 5.459, 14.705], [3.634, 6.554, 8.173], [2.22, 6.694, 6.008], [9.509, 0.236, 11.285], [1.938, 1.7, 6.924], [7.77, 4.581, 5.601], [6.352, 8.117, 6.095], [4.83, 7.526, 5.951], [7.43, 4.688, 9.818], [8.125, 2.468, 13.53], [5.208, 4.75, 11.508], [3.028, 2.708, 6.222], [8.919, 8.826, 8.934], [8.785, 5.429, 9.258], [8.655, 2.882, 7.118], [9.298, 1.979, 9.538], [4.83, 10.054, 11.808], [5.754, 6.662, 9.884], [2.644, 1.717, 10.467], [9.521, 1.826, 11.129], [7.491, 9.409, 8.478], [9.236, 10.458, 5.392], [0.541, 7.594, 7.909], [10.392, 9.44, 11.627], [6.641, 9.567, 5.363], [3.904, 3.24, 8.57], [10.012, 4.357, 8.94], [6.719, 9.681, 9.865], [6.643, 8.289, 7.678], [4.249, 7.124, 9.57], [6.483, 5.546, 10.84], [0.89, 9.678, 12.84], [7.672, 0.173, 7.469], [0.732, 9.039, 10.21], [0.144, 10.117, 7.677], [0.609, 8.67, 5.508], [5.844, 3.1, 6.807], [0.024, 8.908, 8.757], [0.727, 7.261, 6.309], [7.322, 1.73, 5.283], [9.049, 6.667, 12.112], [2.579, 4.056, 11.476], [10.521, 9.807, 15.861], [1.306, 0.767, 5.752], [0.179, 10.134, 6.046], [5.187, 9.966, 10.261], [0.671, 2.4, 7.724], [7.426, 6.206, 11.952], [3.73, 6.478, 6.575], [7.495, 7.1, 5.549], [4.929, 0.901, 9.531], [7.357, 3.101, 6.19], [6.41, 9.744, 14.6], [6.148, 2.635, 19.806], [8.163, 7.862, 23.154], [1.928, 4.106, 19.52], [9.424, 5.811, 16.279], [9.311, 2.612, 23.582], [7.966, 9.309, 16.706], [9.637, 4.363, 21.769], [5.67, 9.614, 19.972], [3.962, 9.909, 15.677], [4.061, 6.108, 23.58], [1.664, 4.359, 21.577], [1.624, 9.611, 23.535], [9.559, 9.822, 17.866], [9.973, 2.605, 18.048], [9.312, 9.61, 23.583], [6.888, 4.556, 19.36], [6.912, 4.364, 21.57], [5.848, 9.555, 16.522], [1.812, 0.75, 19.466], [1.588, 8.012, 19.426], [8.164, 4.362, 23.156], [4.067, 9.615, 23.579], [6.871, 9.613, 23.524], [5.503, 9.614, 22.049], [8.128, 6.427, 19.142], [10.755, 9.612, 22.06], [4.066, 2.612, 23.578], [9.951, 2.696, 16.136], [4.383, 4.362, 21.762], [8.876, 6.886, 13.851], [10.592, 7.942, 17.982], [2.894, 2.357, 19.148], [4.387, 7.862, 21.769], [0.719, 4.336, 17.964], [5.502, 2.614, 22.049], [8.166, 0.861, 23.156], [1.622, 2.613, 23.537], [10.754, 2.613, 22.061], [2.916, 4.36, 23.159], [6.878, 0.7, 19.39], [10.868, 9.648, 19.942], [9.636, 7.865, 21.764], [6.866, 6.113, 23.526], [2.916, 7.862, 23.16], [6.913, 7.86, 21.568], [1.665, 7.865, 21.576], [5.659, 6.18, 19.908], [4.386, 0.865, 21.762], [3.572, 4.902, 18.946], [10.932, 2.554, 19.964], [2.921, 0.862, 23.161], [5.89, 0.666, 17.634], [6.763, 7.922, 19.443], [8.122, 9.39, 19.325], [11.145, 0.844, 17.828], [8.594, 1.168, 18.418], [1.619, 6.116, 23.528], [2.739, 7.244, 17.919], [9.309, 6.115, 23.579], [5.5, 6.112, 22.051], [4.415, 6.063, 17.663], [6.87, 2.615, 23.523], [5.651, 7.813, 17.624], [0.685, 6.096, 19.89], [9.826, 5.897, 18.17], [8.829, 3.837, 14.067], [9.639, 0.862, 21.77], [1.665, 0.861, 21.58], [6.914, 0.861, 21.57], [10.131, 5.343, 14.443], [10.75, 6.115, 22.055], [7.589, 4.163, 16.028], [2.73, 9.614, 18.903], [1.484, 6.703, 14.847], [8.642, 4.069, 18.519], [5.968, 4.67, 17.612], [8.682, 9.178, 14.452], [1.493, 4.216, 14.578], [4.688, 2.689, 17.95], [0.628, 1.563, 14.735], [2.73, 9.06, 11.652], [9.022, 1.15, 13.939], [2.664, 1.871, 13.129], [4.9, 0.768, 13.76], [9.263, 8.328, 11.936], [2.03, 8.619, 16.135], [0.97, 5.509, 10.47]]}, "run_times": ["melt and quench of 2 cells with the learned potential PET-MAD, 64 runs (160 atoms): 2,275 to 6,032 s each on 4 vCPUs (AMD EPYC, Intel Xeon).", "r²SCAN relaxation, 125 runs (160 atoms): 146 to 963 s each on 16 vCPUs (AMD EPYC, Intel Xeon).", "HSE06 single point, 4 runs (160 atoms): 442 to 851 s each on 16 vCPUs (AMD EPYC, Intel Xeon)."]}